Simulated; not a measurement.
{"formula": "K4CeAc3S8", "space_group": "R-3m", "property": "band gap", "method": {"name": "HSE06, without phonons or spin–orbit coupling", "program": "dft", "known_error": "We have no test on such magnets, and in our tests on 44 magnetic insulators of 3d metals HSE06 missed the measured gap by 0.7 eV on average."}, "notes": ["Whether the gap is direct is left open, since the calculated cell is nearly 4 copies of a smaller one, whose bands it folds together.", "Spin–orbit coupling, which is left out, splits a partly filled f shell, and may change this gap markedly.", "The remaining notes are on the crystal's structure and ground state.", "r²SCAN leaves the 4f electron of trivalent Ce at the Fermi level, which can make an insulator a metal. A partly filled 4f shell has several states in r²SCAN, and a calculation can end in one that is up to 0.1 eV per atom above the lowest.", "r²SCAN+rVV10 can choose the wrong magnetic order, or give one to a crystal that really has none."], "caution": "The crystal's structure or ground state is in some doubt; see the notes after the results.", "structure": {"cell": {"a": 8.728, "c": 21.837}, "sites": [["K", "3a", 0, 0, 0], ["K", "9e", 0.5, 0, 0], ["Ce", "3b", 0, 0, 0.5], ["Ac", "9d", 0.5, 0, 0.5], ["S", "6c", 0, 0, 0.24], ["S", "18h", 0.1622, 0.8378, 0.5716]], "relaxed_in": "r²SCAN+rVV10", "starting_structure": "a calculated one from the Alexandria database"}, "values": {"band_gap_eV": 3.3, "gap_type": null, "least_direct_gap_eV": null, "band_gap_with_spin_orbit_eV": null}, "ground_state": {"method": "r²SCAN+rVV10", "program": "dft", "energy_above_hull_meV_per_atom": 5, "band_gap_eV": 1.05, "band_gap_with_spin_orbit_eV": 1.0, "magnetic_order": "ferromagnetic", "kind_of_order_is_decided_in_this_method": false}, "notes_on_the_results": {"notes": ["HSE06 with spin–orbit coupling isn't set up here for magnets. The change that the coupling makes in r²SCAN+rVV10 would leave a gap of 3.25 eV, but what it does to this partly filled shell there needn't hold in HSE06.", "The remaining notes are on the crystal's structure and ground state.", "The magnetic order is undecided, since the lowest states are too close to rank with confidence. The spins lie 8.7 Å or more apart and hardly couple, so they would be paramagnetic at all but the lowest temperatures."]}, "run_times": {"this_property": ["HSE06 single point with band energies (16 atoms, 16 k-points, bands at 2 k-points, spin-polarised): 3.1 min on 32 vCPUs (Intel Xeon)."]}}